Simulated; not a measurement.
{"material": "rutile TiO₂, as a (100) film at −2% biaxial strain", "wanted": "its permittivity, soft modes and gap, as a capacitor's dielectric", "series": ["rutile TiO₂, as a (hkl) film at −2% biaxial strain: the film's plane changes", "rutile TiO₂, as a (100) film under biaxial strain: the strain changes"], "method": "Plane-wave PAW DFT in VASP 6.6.1 (a patched build, r10), at 0 K and without spin, in a neutral periodic cell, Ti₈O₁₆. It has a cutoff of 600 eV, mostly the GW potentials, a correction for Pulay stress, and 16 k-points, moved a quarter of a step off Γ. The learned potential PET-MAD searched for distortions from 33 shaken starts, and PBEsol relaxed its lowest minimum. Each functional relaxed the atoms and the lattice itself, and went on downhill wherever a vibration at Γ was unstable, alone or with a strain, whose stiffness was taken from the learned potential. So only distortions with this cell's period were tried. The film is a bulk cell with no surfaces, which can stretch and shear out of its plane. Its strain is counted from the stress-free cell's lattice in the same functional, made tetragonal at its own volume, and is positive in tension. Force constants are by central differences: along all 69 directions in PBEsol, and along the soft and polar ones (15 in r²SCAN+rVV10 and 15 in the LDA) in the others, with PBEsol's between the rest. Optical permittivities and Born charges are by perturbation theory, which VASP doesn't have for meta-GGAs. So each permittivity that is labelled r²SCAN+rVV10 has that functional's structure and forces, but PBEsol's optical part and Born charges on that structure. For fields of 1 MV/cm, the atoms are relaxed at fixed strain under the field's forces on their zero-field Born charges, with the symmetry that the field leaves. Gaps are on a finer mesh through Γ. A hybrid's is for the r²SCAN+rVV10 structure, as PBEsol's gap there plus the hybrid's change from it on a coarse mesh. The dielectric-dependent hybrid is PBE0 with its share of exact exchange set to 1 over PBEsol's mean optical permittivity there.", "definitions": "Permittivities are relative and at fixed strain, for one domain with classical ions at 0 K, and have no part from moving walls, hopping defects or carriers. a, b and c are the conventional axes of the ideal rutile structure, as this cell deforms them. Where it shears them, values along a, b and c are along the three perpendicular directions that lie nearest to them. A mean is a third of the trace. A numerical range is for every force constant being 0.1 eV/Å² stiffer or softer, and a permittivity is given as over a value where a direction that carries a dipole is too flat to resolve. The permittivity between two fields is the change in electric displacement over the change in field, each applied to the relaxed cell. An axis's soft mode is the lowest transverse vibration that gives at least a tenth of the ions' permittivity along it, or else the one that gives most. Where several give about a tenth, a slight change in the forces can change which that is. Even with no strain, a film's plane can split equal vibrations, and so their share. A negative frequency is an imaginary one. A polar distortion is one that allows a polarisation which the ions on their ideal sites wouldn't, and may be only a dopant's off-centring. Shifts are from the nearest ideal sites, less the anions' mean shift. Their polarisation has no part from the electrons, and includes that of the atoms that move around a dopant or vacancy, which isn't ferroelectricity. Space groups hold within 0.012 Å, and coordinations are Hoppe's effective ones. A cell's framework is the bonds of the cations on Ti's sites, up to 1.3 times each one's mean length. The cell counts as its phase while it keeps most of the ideal framework's bonds, gains few others, and keeps roughly its shape, so it may be tilted, distorted, or rebuilt around a dopant.", "known_errors": ["Against measurements, where the first method is judged by marks that were set beforehand. In these checks alone, a cell with any polar distortion counts as having a 1/ε of 0, since none of the measured crystals is ferroelectric.", "1/ε of rutile, anatase, SnO₂ and GeO₂ at room temperature, in r²SCAN+rVV10, PBEsol and the LDA: 7 values are off by a mean 27%, 31% and 21%, or with signs −23%, −31% and −19% (mark 20%). That misses.", "1/ε of rutile, titanates and BaZrO₃ under 50 K, in r²SCAN+rVV10, PBEsol and the LDA: 6 values are off by a mean 32%, 49% and 31%, or with signs −27%, −49% and −2.7% (mark 20%). That misses.", "1/ε between undoped oxides or their axes, in r²SCAN+rVV10, PBEsol and the LDA: 20 changes are off by 23%, 24% and 26% of their mean size (mark 50%); the sign is right in 20, 20 and 20 of 20 (mark 80%). That passes. Scored again afterwards, with each polar cell's own permittivity: 20 changes are off by 24%, 26% and 26% of their mean size; the sign is right in 20, 19 and 20 of 20.", "Anatase's soft mode under strain, with no measurement on strained rutile, in r²SCAN+rVV10, PBEsol and the LDA: 3 changes are off by 113%, 121% and 62% of their mean size (mark 50%); the sign is right in 3, 3 and 3 of 3 (mark 100%). That misses.", "SrTiO₃'s permittivity between ±1 MV/cm at room temperature, from a fit that is probably extrapolated, and which of two directions in rutile a field lowers more, in r²SCAN+rVV10, PBEsol and the LDA: 1 value is off by 39%, 54% and 17%, or with signs 39%, 54% and 17% (mark 30%); the sign is right in 1, 1 and 1 of 1 (mark 100%). That misses.", "Undoped oxides' soft modes at room temperature, in r²SCAN+rVV10, PBEsol and the LDA: 11 values are off by a mean 17%, 27% and 15%, or with signs −14%, −27% and −9% (mark 15%). That misses.", "Lattice constants from rutile to RuO₂, IrO₂ and SnO₂, in r²SCAN+rVV10, PBEsol and the LDA: 6 changes are off by 10%, 17% and 16% of their mean size (mark 20%); the sign is right in 6, 6 and 6 of 6 (mark 100%). That passes.", "Undoped oxides' lattice constants at room temperature, in r²SCAN+rVV10, PBEsol and the LDA: 12 values are off by a mean 0.2%, 0.3% and 1.2%, or with signs −0.2%, −0.3% and −1.2% (mark 0.5%). That passes.", "Undoped oxides' optical permittivity, which for the first method is PBEsol's on its structure, in r²SCAN+rVV10, PBEsol and the LDA: 7 values are off by a mean 15%, 16% and 15%, or with signs 15%, 16% and 15% (mark 10%). That misses.", "Undoped oxides' gaps, mostly optical ones, in HSE06, the dielectric-dependent hybrid, r²SCAN+rVV10, PBEsol and the LDA: 18 values are off by a mean 8%, 6%, 29%, 42% and 40%, or with signs −2.6%, 3.0%, −29%, −42% and −40% (mark 10%); 11 changes are off by 38%, 20%, 38%, 48% and 43% of their mean size (mark 50%); the sign is right in 10, 11, 10, 9 and 10 of 11 (mark 80%). That passes.", "Undoped rutile TiO₂ is much too soft here. Its permittivity in r²SCAN+rVV10 is about 270 along a and 440 along c, against a measured 90 and 167 at room temperature, and 115 and 251 at 4 K (Samara and Peercy). So it probably turns polar too readily with strain or dopants. In PBEsol even the stress-free crystal distorts, by its vibration at (½, ½, ¼), which the real one doesn't.", "A ferroelectric cell's permittivity is that of one frozen domain. So a dopant or strain that makes it more polar can lower it here, and yet raise it at room temperature, by bringing the Curie point nearer. No such permittivity has a check against measurements.", "A finer k-mesh moved a soft mode's force constant by up to 0.1 eV/Å² in rutile, anatase and SrTiO₃, which is about 3% of a permittivity of 100, and 30% of one of 1,000. Equivalent axes can differ by as much. Four cases were repeated whole on finer meshes, which moved their gaps by under 1%.", "In the first 63 repeats in Quantum ESPRESSO, with other potentials, PBEsol's 1/ε differed by a median 3%. Soft crystals differed more: KTaO₃'s permittivity was about 330 here and 2,500 there, and BaO's 109 and 75.", "The learned potential slightly favours polar forms. Of the first 135 cells that were searched again from another seed, two ended lower, by 1 and 4 meV per formula unit. "], "static_permittivity_normal_to_the_film": {"r²SCAN+rVV10": 213, "PBEsol": 312, "LDA": 176}, "static_permittivity_along_a_b_c": {"r²SCAN+rVV10": [213, 130, 200], "PBEsol": [312, 161, 308], "LDA": [176, 110, 180]}, "mean_static_permittivity": {"r²SCAN+rVV10": 181, "PBEsol": 260, "LDA": 155}, "optical_permittivity_along_a_b_c": {"PBEsol on the r²SCAN+rVV10 structure": [7.42, 7.11, 8.79], "PBEsol": [7.37, 7.07, 8.79], "LDA": [7.47, 7.17, 8.82]}, "normal to the film": {"static_permittivity's_numerical_range": {"r²SCAN+rVV10": [202, 226], "PBEsol": [287, 342], "LDA": [168, 184]}, "permittivity_between_fields_of_±1_MV_per_cm": {"r²SCAN+rVV10": 187, "PBEsol": 228, "LDA": 160}, "polarisation_gained_in_each_field_uC_per_cm2": {"r²SCAN+rVV10": [16.43, 16.43], "PBEsol": [20.12, 20.12], "LDA": [14.04, 14.04]}, "energy_stored_in_each_field_J_per_cm3": {"r²SCAN+rVV10": [7.68, 7.68], "PBEsol": [8.56, 8.56], "LDA": [6.62, 6.62]}}, "soft_mode_along_a_b_c_per_cm": {"r²SCAN+rVV10": [124, 150, 160], "PBEsol": [101, 132, 128], "LDA": [135, 162, 171]}, "its_share_of_the_ions'_permittivity": {"r²SCAN+rVV10": [0.98, 0.97, 1.0], "PBEsol": [0.99, 0.97, 1.0], "LDA": [0.97, 0.95, 1.0]}, "the_cell's_lowest_and_highest_optical_vibration_per_cm": {"PBEsol": [29, 804]}, "gap_eV": {"r²SCAN+rVV10": 2.36, "PBEsol": 2.0, "LDA": 1.98, "HSE06": 3.53, "dielectric-dependent hybrid": 3.15}, "dielectric-dependent_hybrid's_share_of_exact_exchange": 0.129, "space_group": {"r²SCAN+rVV10": "Pnnm", "PBEsol": "Pnnm", "LDA": "Pnnm"}, "a_b_c_A": {"r²SCAN+rVV10": [4.698, 4.492, 2.892], "PBEsol": [4.705, 4.501, 2.88], "LDA": [4.667, 4.46, 2.861]}, "angles_deg": {"r²SCAN+rVV10": [90.0, 90.0, 90.0], "PBEsol": [90.0, 90.0, 90.0], "LDA": [90.0, 90.0, 90.0]}, "volume_per_formula_unit_A3": {"r²SCAN+rVV10": 30.51, "PBEsol": 30.5, "LDA": 29.78}, "mean_polar_shift_of_Ti_along_a_b_c_A": {"r²SCAN+rVV10": [0.0, 0.0, 0.0], "PBEsol": [0.0, 0.0, 0.0], "LDA": [0.0, 0.0, 0.0]}, "as_a_film": {"normal_along_a_b_c": [1.0, 0.0, 0.0], "mean_stress_in_the_plane_GPa": {"r²SCAN+rVV10": -6.6, "PBEsol": -6.3, "LDA": -6.4}, "energy_over_the_stress-free_cell_meV_per_formula_unit": {"r²SCAN+rVV10": 25.2, "PBEsol": 24.2, "LDA": 23.8}}, "what_explains_them_in_r²SCAN+rVV10": {"by_element": {"Ti": {"mean_bond_A": 1.943, "shortest_bond_A": 1.929, "coordination": 6.0, "largest_shift_A": 0.0, "mean_PBEsol_born_charge_along_a_b_c_e": [6.37, 5.96, 7.64]}, "O": {"largest_shift_A": 0.08, "mean_PBEsol_born_charge_along_a_b_c_e": [-3.18, -2.98, -3.82]}}, "framework's_bonds": {"ideal": 48, "lost": 0, "new": 0}, "valence_edge": {"over_the_mean_potential_at_the_oxygen_cores_eV": 122.67, "elements'_shares": {"O": 0.94, "Ti": 0.06}}, "conduction_edge": {"over_the_mean_potential_at_the_oxygen_cores_eV": 125.03, "elements'_shares": {"Ti": 0.95, "O": 0.05}}}, "changes": {"from": "rutile TiO₂, as a (100) film at 0% biaxial strain", "1000 over the static permittivity normal to the film": {"r²SCAN+rVV10": 1.0, "PBEsol": -0.2, "LDA": 0.6, "methods_agree_on_the_sign": "too close to tell"}, "1000 over the mean static permittivity": {"r²SCAN+rVV10": 2.4, "PBEsol": 1.8, "LDA": 2.3, "methods_agree_on_the_sign": "yes"}, "the permittivity between fields of ±1 MV/cm normal to the film": {"r²SCAN+rVV10": -24.0, "PBEsol": -36.0, "LDA": -16.0, "methods_agree_on_the_sign": "yes"}, "the gap, in eV": {"r²SCAN+rVV10": 0.15, "PBEsol": 0.13, "LDA": 0.14, "HSE06": 0.13, "dielectric-dependent hybrid": 0.15, "methods_agree_on_the_sign": "yes"}}, "r²SCAN+rVV10_structure": {"cell_A": [[4.698, 4.492, 0.0], [4.698, -4.492, 0.0], [-4.698, 0.0, -5.783]], "fractional_positions": {"Ti": "0.3750 0.8750 0.7500; 0.1250 0.6250 0.2500; 0.8750 0.3750 0.7500; 0.2500 0.2500 0.5000; 0.6250 0.1250 0.2500; 0.0000 0.0000 0.0000; 0.7500 0.7500 0.5000; 0.5000 0.5000 0.0000", "O": "0.3870 0.1784 0.7500; 0.3630 0.5716 0.7500; 0.0534 0.7620 0.5000; 0.4466 0.7380 0.5000; 0.1130 0.3216 0.2500; 0.1370 0.9284 0.2500; 0.1966 0.4880 0.0000; 0.8630 0.0716 0.7500; 0.8870 0.6784 0.7500; 0.5534 0.2620 0.5000; 0.9466 0.2380 0.5000; 0.6370 0.4284 0.2500; 0.3034 0.0120 0.0000; 0.6966 0.9880 0.0000; 0.6130 0.8216 0.2500; 0.8034 0.5120 0.0000"}}, "run_times": ["a search with the learned potential PET-MAD, 2 runs (24 atoms): 63 to 82 s each on 16 vCPUs (AMD EPYC).", "PBEsol relaxation in VASP, 6 runs (24 atoms): 131 to 577 s each on 16 vCPUs (AMD EPYC, Intel Xeon).", "PBEsol forces on displaced atoms in VASP, 9 runs (24 atoms): 512 to 1,381 s each on 16 vCPUs (AMD EPYC, Intel Xeon).", "r²SCAN+rVV10 relaxation in VASP, 2 runs (24 atoms): 748 to 1,492 s each on 16 vCPUs (AMD EPYC).", "PBEsol permittivity and Born charges by perturbation theory in VASP, 3 runs (24 atoms): 756 to 1,226 s each on 16 vCPUs (AMD EPYC).", "r²SCAN+rVV10 forces on displaced atoms in VASP, 5 runs (24 atoms): 730 to 994 s each on 16 vCPUs (AMD EPYC, Intel Xeon).", "r²SCAN+rVV10 relaxation under constant forces in VASP (24 atoms): 1,169 s on 16 vCPUs (AMD EPYC).", "r²SCAN+rVV10 levels on a fine mesh in VASP (24 atoms): 382 s on 16 vCPUs (Intel Xeon).", "PBEsol relaxation under constant forces in VASP (24 atoms): 323 s on 16 vCPUs (Intel Xeon).", "PBEsol levels on a fine mesh in VASP, 3 runs (24 atoms): 199 to 295 s each on 16 vCPUs (AMD EPYC).", "LDA relaxation in VASP, 2 runs (24 atoms): 285 to 877 s each on 16 vCPUs (AMD EPYC).", "LDA forces on displaced atoms in VASP, 2 runs (24 atoms): 286 to 640 s each on 16 vCPUs (AMD EPYC, Intel Xeon).", "LDA permittivity and Born charges by perturbation theory in VASP (24 atoms): 936 s on 16 vCPUs (Intel Xeon).", "LDA relaxation under constant forces in VASP (24 atoms): 225 s on 16 vCPUs (AMD EPYC).", "LDA levels on a fine mesh in VASP (24 atoms): 161 s on 16 vCPUs (AMD EPYC).", "HSE06 single point in VASP, 2 runs (24 atoms): 541 to 667 s each on 32 vCPUs (AMD EPYC, Intel Xeon).", "dielectric-dependent hybrid single point in VASP (24 atoms): 783 s on 32 vCPUs (Intel Xeon)."]}